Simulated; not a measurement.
{"formula": "Ca2Ag2Si", "space_group": "Immm", "property": "plasma frequency and Fermi velocity", "method": {"name": "r²SCAN", "program": "The DFT code and BoltzTraP2 26.3.1", "known_error": "In our tests on 28 metals, its plasma frequencies missed the measured ones by 13% in the median and were mostly too high, most of all in the magnets Fe and FeSn, at 1.7 and 2.6 times the measured."}, "notes": ["BoltzTraP2 interpolated the bands from 766 irreducible k-points. The sums over the Fermi surface are at 300 K, without spin–orbit coupling. The plasma frequency is Drude's, unscreened. All electrons are taken to have one mean free path λ, which isn't calculated. Correlations that make electrons heavier are left out."], "structure": {"cell": {"a": 4.505, "b": 5.631, "c": 8.924}, "sites": [["Ca", "4i", 0, 0, 0.3063], ["Ag", "4g", 0, 0.2553, 0], ["Si", "2b", 0, 0.5, 0.5]], "relaxed_in": "r²SCAN", "starting_structure": "a calculated one from the Alexandria database"}, "values": {"plasma_frequency_eV": 2.92, "rms_fermi_velocity_1e5_m_per_s": 5.3, "resistivity_times_mean_free_path_1e-16_ohm_m2": 32.5, "lowest_plasma_frequency_eV": 2.3, "highest_plasma_frequency_eV": 3.34, "resistivity_times_mean_free_path_along_best_axis_1e-16_ohm_m2": 27.9, "resistivity_times_mean_free_path_along_worst_axis_1e-16_ohm_m2": 48.1}, "ground_state": {"method": "r²SCAN", "program": "dft", "energy_above_hull_meV_per_atom": 71, "magnetic_order": "none"}, "notes_on_the_results": {"notes": ["The plasma frequency is 3.34 eV along a, 3.03 along c and 2.30 along b, with a root mean square of 2.92. On their own k-mesh, these sums have 0.26 states per eV and atom at the Fermi level.", "The resistivity times λ is 27.9 × 10⁻¹⁶ Ω m² along c, 28.0 along a and 48.1 along b, with a harmonic mean of 32.5."]}, "run_times": {"this_property": ["r²SCAN single point with band energies, 4 runs (5 atoms, 432 k-points): from 14 s (bands at 115 k-points) to 33 s (bands at 320 k-points) on 4 vCPUs (Intel Xeon), summing to 85 s.", "r²SCAN single point with band energies (5 atoms, 432 k-points, bands at 766 k-points): 5 s on 16 vCPUs (AMD EPYC).", "BoltzTraP2, band interpolation and Boltzmann transport, 3 runs (5 atoms, 4 bands): from 5 s (115 irreducible k-points) to 7 s (766 irreducible k-points) on 4 vCPUs (Intel Xeon), summing to 18 s.", "Together these used 8.2 vCPU-minutes."]}}